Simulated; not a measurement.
{"formula": "U2Rh2In", "space_group": "P4/mbm", "property": "magnetic ground state among collinear orders", "method": {"name": "r²SCAN", "program": "dft", "known_error": "On compounds of Ce, Yb and the actinides in our tests, it told rightly whether a magnet has a net moment or is an antiferromagnet in 29 of 41, and gave moments to 30 of 43 that have no magnetic order."}, "notes": ["The moments are spins alone, and a site's is that within a sphere whose radius is about 0.4 of its atom's shortest bond.", "The values with spin–orbit coupling rest on a further run, with no atom moved and the spins started along c. All the others leave it out.", "A partly filled 5f shell has several states in r²SCAN, and a calculation can end in one that is up to 0.1 eV per atom above the lowest, with another gap and another ranking of the magnetic orders. In our tests, r²SCAN's volumes for metals with moments on uranium ran from 4% too small to 7% too large.", "The moments on uranium are the spins alone, without the orbital moment, which opposes the spin and is usually as large or larger. The real moments on uranium, and their order, may be quite different, and in many such metals they vanish.", "DFT can miss strong correlation in the 5f bands of uranium, so the real states at the Fermi level may be quite different.", "r²SCAN can give a metal moments that are too large, or that the real one lacks, and can choose the wrong order."], "caution": "Some of these results are doubtful; see the notes after them.", "values": {"magnetic_order": "antiferromagnetic", "kind_of_order_is_decided_in_this_method": false, "net_moment_μB_per_formula_unit": 0.0, "site_moments_μB": {"U": [1.94, -1.94]}, "with_spin_orbit": {"sizes_of_spin_moments_μB": {"U": 1.71}}, "without_it_on_the_same_k_points": {"sizes_of_spin_moments_μB": {"U": 1.94}}, "list_of_orders": [{"order": "the ground state's order (spins opposed in all of the U–U pairs at 3.60 Å, all at 3.63 Å, half at 4.02 Å and none at 5.68 Å)", "energy_meV_per_magnetic_atom": -0.9}, {"order": "parallel spins", "energy_meV_per_magnetic_atom": 0}, {"order": "spins opposed in all of the U–U pairs at 3.60 Å, all at 3.63 Å, half at 4.02 Å and all at 5.68 Å", "energy_meV_per_magnetic_atom": 11.5}, {"order": "spins opposed in none of the U–U pairs at 3.60 Å, none at 3.63 Å, half at 4.02 Å and all at 5.68 Å", "energy_meV_per_magnetic_atom": 15.1}]}, "structure": {"cell": {"a": 7.621, "c": 3.627}, "sites": [["U", "4g", 0.1677, 0.6677, 0], ["Rh", "4h", 0.3615, 0.8615, 0.5], ["In", "2b", 0, 0, 0.5]], "relaxed_in": "r²SCAN", "starting_structure": "a calculated one from the Materials Project"}, "measured": ["Measurements find no magnetic order (quoted by Pospíšil et al., arXiv:2001.04196, 2020)."], "ground_state": {"method": "r²SCAN", "program": "dft", "energy_above_hull_meV_per_atom": 23}, "notes_on_the_results": {"notes": ["By their coarse meshes of k-points, the list's energies can be several meV off.", "The magnetic order is undecided, since the lowest states are too close to rank with confidence. One of them has a net moment of 4.3 μB per formula unit, and the values are for another. Spins are opposed in all of the U–U pairs at 3.62 Å and in half at 4.01 Å.", "This is the lowest state found from 13 collinear starts. The list's distances and energies, per U, are from rougher runs with fewer k-points, on the structure relaxed from parallel spins. With the two compared states relaxed and with the full k-points, this state lies 2.5 meV per U below parallel spins. The list leaves out further states, from +16.1 up."]}}